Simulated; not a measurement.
{"formula": "La4RuPd", "space_group": "C2/c", "property": "magnetic ground state among collinear orders", "method": {"name": "r²SCAN", "program": "dft", "known_error": "On metals with no moment on V to Ni or in an f shell in our tests, it told rightly whether a magnet has a net moment or is an antiferromagnet in 4 of 7, gave moments to 7 of 18 that have no magnetic order, and made weak magnets' moments several times too large. Its competing phases and elements may have used any of our builds. Put on one zero, their energies agreed within 0.13 meV per atom in nine of ten, but about one magnetic run in fifty ended in another state."}, "notes": ["The moments are spins alone, and a site's is that within a sphere whose radius is about 0.4 of its atom's shortest bond."], "caution": "Some of these results are doubtful; see the notes after them.", "structure": {"cell": {"a": 8.674, "b": 12.734, "c": 6.504, "beta": 102.46}, "sites": [["La", "8f", 0.106, 0.1658, 0.0247], ["La", "8f", 0.1882, 0.4175, 0.4397], ["Ru", "4e", 0, 0.0004, 0.25], ["Pd", "4e", 0, 0.6227, 0.25]], "relaxed_in": "r²SCAN", "starting_structure": "a calculated one from the Alexandria database"}, "values": {"magnetic_order": "ferromagnetic", "kind_of_order_is_decided_in_this_method": true, "net_moment_μB_per_formula_unit": 0.32, "magnetisation_T": 0.021, "site_moments_μB": {"Ru": 0.05}, "spin_polarisation_at_fermi_level_percent": -2, "list_of_orders": [{"order": "parallel spins", "energy_meV_per_magnetic_atom": 0}, {"order": "no moments", "energy_meV_per_magnetic_atom": 9.2}]}, "ground_state": {"method": "r²SCAN", "program": "dft", "energy_above_hull_meV_per_atom": 37}, "notes_on_the_results": {"notes": ["By their coarse meshes of k-points, the list's energies can be several meV off.", "The polarisation is averaged over about 0.1 eV, and is negative since it favours the minority spin.", "DFT often gives a metal weak moments that the real one lacks, so this one's may not be real.", "This is the lowest state found from ten collinear starts. The list's distances and energies, per Ru, are from rougher runs with fewer k-points, on the structure relaxed from parallel spins. With the full k-points, and relaxed only where that promised a gain, the best other state lies 9.5 meV per Ru higher. Most of the moment lies outside the spheres of the atoms that count as magnetic, so these energies aren't couplings between those atoms' spins."]}}